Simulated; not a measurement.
{"formula": "Y2Ti4Ga3C3", "space_group": "C2/c", "property": "relaxed structure and formation energy", "method": {"name": "r²SCAN", "program": "dft", "known_error": "On alloys and other crystals with few anions or none in our tests, it missed measured formation enthalpies by 0.05 eV per atom and volumes by 1.5% on average. Its competing phases and elements may have used any of our builds. Put on one zero, their energies agreed within 0.13 meV per atom in nine of ten, but about one magnetic run in fifty ended in another state."}, "notes": ["A learned potential took the relaxation's first steps, and DFT finished it. No distortion of lower symmetry was looked for, except any that an order of spins or orbitals brings, so the crystal may be unstable against one.", "The hull is built from a list of measured and predicted phases of these elements, in the same method. Most of those were relaxed by a learned potential and then loosely by DFT, which in a few left the potential's cell as it was.", "In our tests the cohesive energies of 22 transition metals missed by 0.4 eV per atom on average, and a compound carries its elements' errors in proportion.", "The states at the Fermi level are averaged over about 0.1 eV.", "A label such as Ti1 counts that element's sites, in the structure's order.", "Our list of phases has no other structure of this formula, so none was compared."], "structure": {"cell": {"a": 9.577, "b": 5.539, "c": 14.081, "beta": 103.35}, "sites": [["Y", "8f", 0.0419, 0.0816, 0.8834], ["Ti", "8f", 0.1095, 0.4084, 0.0786], ["Ti", "8f", 0.2277, 0.4201, 0.4214], ["Ga", "4e", 0, 0.4301, 0.25], ["Ga", "8f", 0.2434, 0.1586, 0.2505], ["C", "4c", 0.25, 0.25, 0], ["C", "8f", 0.0881, 0.2643, 0.5001]], "relaxed_in": "r²SCAN", "before_relaxation": {"source": "a calculated one from the Open Quantum Materials Database", "space_group": "C2/c", "cell": {"a": 9.61, "b": 5.557, "c": 14.133, "beta": 103.42}, "sites": [["Y", "8f", 0.0416, 0.0818, 0.884], ["Ti", "8f", 0.1096, 0.4083, 0.0783], ["Ti", "8f", 0.2274, 0.42, 0.4216], ["Ga", "4e", 0, 0.4296, 0.25], ["Ga", "8f", 0.2427, 0.1566, 0.2506], ["C", "4c", 0.25, 0.25, 0], ["C", "8f", 0.0878, 0.2632, 0.5]]}}, "values": {"formation_energy_eV_per_atom": -0.828, "energy_above_hull_meV_per_atom": 58, "cohesive_energy_eV_per_atom": 5.69, "band_gap_eV": 0.0, "states_at_fermi_level_per_eV_per_atom": 0.35, "unenhanced_sommerfeld_coefficient_mJ_per_K2_per_mol_of_atoms": 0.82, "density_g_per_cm3": 5.62, "volume_Å3_per_atom": 15.14, "magnetic_order": "none", "dimensions_of_bonding": 3, "is_polar": false, "nearest_neighbours_Å": {"Ti–C": 2.11, "Y–C": 2.46, "Ga–Ga": 2.77}, "neighbours": {"Y": "3 C (1 at 2.46, 1 at 2.49 and 1 at 2.50 Å), 8 Ti at 3.18 to 3.28 Å, 6 Ga at 3.23 to 3.41 Å and 2 Y at 3.66 and 3.67 Å", "Ti1 and Ti2": "3 C at 2.11 to 2.12 Å, 3 Ga at 2.83 to 2.86 Å, 5 Ti at 2.86 to 3.24 Å and 4 Y at 3.18 to 3.28 Å", "Ga1 and Ga2": "4 Ga at 2.77 Å, 4 Ti at 2.83 to 2.86 Å and 4 Y at 3.23 to 3.41 Å", "C1 and C2": "4 Ti at 2.11 to 2.12 Å and 2 Y at 2.46 to 2.50 Å [CTi₄Y₂ octahedron, angles 85 to 100°]"}, "lowest_mixture_of_other_formulas": [{"formula": "Ti3GaC2", "space_group": "P6_3/mmc", "share_of_atoms": 0.333, "formation_energy_eV_per_atom": -0.925, "structure_is_by_analogy": true}, {"formula": "Ti6C5", "space_group": "C2/m", "share_of_atoms": 0.306, "formation_energy_eV_per_atom": -0.984, "structure_is_from": "Alexandria"}, {"formula": "YGa", "space_group": "Cmcm", "share_of_atoms": 0.278, "formation_energy_eV_per_atom": -0.764, "structure_is_from": "the Materials Project"}, {"formula": "YGa2", "space_group": "P6/mmm", "share_of_atoms": 0.083, "formation_energy_eV_per_atom": -0.773, "structure_is_from": "the Materials Project"}], "energy_above_that_mixture_meV_per_atom": 58}, "notes_on_the_results": {"notes": ["Through its 3 C, Y shares edges with 1 Y and 2 Ti, and corners with 1 Y (Y–C–Y 180°) and 8 Ti. Through its 3 C, each Ti shares edges with 1 Y and 2 Ti, and corners with 4 Y and 5 Ti (Ti–C–Ti 95 to 180°). That count leaves out Ga.", "The formation energy is relative to hcp Y (ferromagnetic in r²SCAN, unlike the real metal; the moments lower that metal by about 40 meV per Y atom), ω-Ti (lower in r²SCAN than its usual form), α-Ga and graphite.", "No lower state came from starting with parallel spins."]}, "run_times": {"relaxation_and_ground_state": ["The learned potential PET-MAD, first guess at the structure, which DFT may not use (24 atoms): 15 s on 4 vCPUs (AMD EPYC).", "r²SCAN single point, 5 runs (24 atoms): from 15 s (90 k-points, spin-polarised, light settings) to 29 s (243 k-points) on 16 vCPUs, summing to 97 s.", "r²SCAN relaxation (24 atoms, 120 k-points, 5 steps): 56 s on 16 vCPUs (Intel Xeon).", "r²SCAN single point with band energies (24 atoms, 144 k-points, bands at 164 k-points): 26 s on 16 vCPUs (AMD EPYC).", "Together these used 49 vCPU-minutes."]}}